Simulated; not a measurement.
{"formula": "LiLa3B2O8", "space_group": "P-3m1", "property": "spin–orbit splittings at the band edges", "method": {"name": "r²SCAN with spin–orbit coupling", "program": "dft", "known_error": "In our tests on 11 semiconductors with no atom heavier than tellurium, r²SCAN's split-off energies were typically 5% under the measured ones (in Carrier and Wei, arXiv:cond-mat/0403409), while its gaps are usually too narrow, and its spin splittings have had only one test against measurement (Sakano et al., arXiv:1205.3005)."}, "notes": ["The bands, and so the gap, were made self-consistent with spin–orbit coupling, with no atom moved.", "The crystal has an inversion, which with time reversal keeps every level twofold, so no band's spins are split.", "The remaining notes are on the crystal's structure and ground state.", "The gap in r²SCAN is typically 20 to 30% too narrow, by our tests."], "structure": {"cell": {"a": 5.194, "c": 6.61}, "sites": [["Li", "1a", 0, 0, 0], ["La", "1b", 0, 0, 0.5], ["La", "2d", "1/3", "2/3", 0.1574], ["B", "2d", "1/3", "2/3", 0.7172], ["O", "2d", "1/3", "2/3", 0.4984], ["O", "6i", 0.1794, 0.8206, 0.8027]], "relaxed_in": "r²SCAN", "starting_structure": "a calculated one from the Alexandria database"}, "values": {"r²SCAN_gap_without_the_coupling_eV": 4.72, "r²SCAN_gap_with_the_coupling_eV": 4.71, "valence_top_at": "K", "conduction_bottom_at": "Γ", "valence_spin_splitting_meV": 0, "valence_spin_splitting_coefficient_α_eV_Å": 0, "conduction_spin_splitting_meV": 0, "conduction_spin_splitting_coefficient_α_eV_Å": 0}, "ground_state": {"method": "r²SCAN", "program": "dft", "energy_above_hull_meV_per_atom": 12, "magnetic_order": "none"}, "notes_on_the_results": {"notes": ["Without the coupling, neither edge is a threefold level that lies clear of the other bands, so no split-off energy is given."]}, "run_times": {"this_property": ["r²SCAN+SOC single point with band energies (14 atoms, 72 k-points, with a search for the band edges over many further k-points): 6 s on 16 vCPUs (Intel Xeon)."]}}